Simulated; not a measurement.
{"formula": "NaI", "space_group": "Fm-3m", "property": "the thermal expansion, the Grüneisen parameter, and the volume and bulk modulus when warm", "method": {"name": "quasi-harmonic phonons, starting from the crystal as relaxed in r²SCAN+rVV10", "program": "The DFT code; the learned potential PET-OMAD; the learned potential PET-MAD; the learned potential PET-OMat", "settings": {"functional": "PBEsol", "axes": false}, "run_in": "PBEsol", "by_quantity": ["bulk modulus: PBEsol, Reuss's bound at 300 K, on the crystal relaxed again in that", "Grüneisen parameter, linear thermal expansion: PBEsol, quasi-harmonic to first order, at 300 K, on the crystal relaxed again in that", "heat capacity: PBEsol, quasi-harmonic to first order, at constant pressure, with the electrons' part, if any, at 300 K, on the crystal relaxed again in that"], "in_general": "Phonons at a few wavevectors are calculated with the crystal pulled and pushed, after relaxing it in the chosen functional. Grüneisen's relation gives the expansion, at the volume of 0 K. Further anharmonicity and magnetic disorder are left out. For 50 simple crystals at 300 K, PBEsol and r²SCAN were typically 5–10% off measurement, and one time in ten a quarter off (Adachi, 2009; Corruccini and Gniewek, 1961; others). The DFT code gives the forces and stresses. Our own scripts take the compliance and the phonons by finite differences, and sum over the modes. Learned potentials, on structures that they relaxed, usually guide the choice of wavevectors and swelling.", "caveats": ["Learned potentials only chose its wavevectors and screened its stability.", "Here the full approximation takes each frequency as a straight line in the strain. In our test on seven cubic crystals, a fifth to a third of its rise over the first-order value came from that simplification.", "This first-order formula was chosen here over the full quasi-harmonic one because it matched measured expansions better, and this crystal may have been among those compared."]}, "caution": "Some of these results are doubtful; see the notes after them.", "structure": {"cell": {"a": 6.397}, "sites": [["Na", "4a", 0, 0, 0], ["I", "4b", 0.5, 0.5, 0.5]], "relaxed_in": "r²SCAN+rVV10", "starting_structure": "a measured one from the Crystallography Open Database"}, "values": {"mean_linear_thermal_expansion_at_300_K_by_PBEsol_in_10⁻⁶/K": 43.3, "mean_linear_thermal_expansion_from_300_to_1000_K_by_PBEsol_in_10⁻⁶/K": null, "mean_Grüneisen_parameter_at_300_K_by_PBEsol": 1.74, "thermal_pressure_coefficient_at_300_K_by_PBEsol_in_MPa/K": 2.13, "Reuss_bulk_modulus_at_300_K_by_PBEsol_in_GPa": "14.3 (and 17.1 at 0 K without vibrations)", "heat_capacity_at_constant_pressure_at_300_K_by_PBEsol_in_J/(K·mol_of_atoms)": 26.2, "volume_at_300_K_with_vibrations_by_PBEsol_in_Å³_per_atom": "34.2 (and 32.84 without them)", "mean_linear_thermal_expansion_at_300_K_in_the_full_quasi-harmonic_approximation_by_PBEsol_in_10⁻⁶/K": null, "share_of_the_positive_part_of_the_expansion_at_300_K_that_modes_with_a_negative_Grüneisen_parameter_cancel_by_PBEsol_in_%": 0}, "notes_on_the_results": {"notes": ["Thermal expansion, quasi-harmonic to first order, in the DFT code with PBEsol, after relaxing the crystal again in that method, to 32.84 Å³ per atom. The phonons are frozen waves at 5 special wavevectors, in supercells of up to 8 atoms, with the crystal pulled and pushed by up to 0.8%. The wavevectors were chosen by the learned potentials PET-OMAD and PET-MAD, which give 46.5 and 39.1 × 10⁻⁶/K for the mean coefficient, on structures that the potentials relaxed and DFT didn't. In our tests such a set typically missed a denser one's mean coefficient by 1%, and one time in ten by 4%.", "At 300 K the mean linear coefficient is 43.3 × 10⁻⁶/K. The mean coefficient is 37.0 at 100 K, 42.2 at 200 K and 43.7 at 400 K. By 500 K its mean length has changed by over 1.7%, beyond which this first-order theory isn't trusted. At face value, and if the crystal stays solid, it gives 43.9 at 500 K, 44.1 at 700 K, 44.1 at 1000 K, 44.2 at 1300 K and an average of 44.0 from 300 to 1000 K, which isn't counted as a result. The modes and the stiffness are kept as at 0 K, so a real crystal's coefficient usually rises further when hot.", "At 300 K the coefficient is the mean Grüneisen parameter, 1.74, times the heat capacity, 1.23 J/(K cm³), over three times the bulk modulus, 16.4 GPa by Reuss's bound, all at the volume that zero-point motion gives at 0 K. The first two multiply to the thermal pressure coefficient, by which the pressure rises at fixed volume: 2.13 MPa/K. The full quasi-harmonic approximation, which lets the crystal soften as it swells, gives 62.0 × 10⁻⁶/K, which differs by over 15%, and so isn't counted as a result. In our test on alkali halides it was, in PBEsol, 30 to 60% above measurement, and in r²SCAN 10 to 25%, while the first-order value was within 10% in both. Here the full approximation takes each frequency as a straight line in the strain. In our test on seven cubic crystals, a fifth to a third of its rise over the first-order value came from that simplification.", "The lower half of the modes, at 51 cm⁻¹ on average and with 92% of their kinetic energy on I, have a Grüneisen parameter of 1.22, and add 15.4 × 10⁻⁶/K to the mean coefficient. For the upper half (127 cm⁻¹, 92% on Na) those are 2.27 and 27.9. In our test, a finer set of wavevectors typically moved such a parameter by under 0.1, but by up to 0.4, and a frequency by up to 6%. Modes with a negative Grüneisen parameter cancel under 1% of what the rest adds.", "Zero-point motion changes the static crystal's volume by +0.93%, and warming to 300 K by a further +3.17%, which makes 34.20 Å³ per atom. That takes the bulk modulus from the static crystal's 17.1 GPa to 14.3. The heat capacity at 300 K is 24.5 J/(K·mol of atoms) at constant volume, and 26.2 at constant pressure.", "The calculated modes' frequencies follow, in cm⁻¹ at the volume of 0 K, with each one's Grüneisen parameter under an even pressure in brackets. At q = (1/4, 1/4, 1/4), which stands for 12.5% of the zone: 2 × 35 (2.33), 53 (1.52), 2 × 114 (2.56), 170 (1.18). At q = (1/2, 0, 0), which stands for 12.5% of the zone: 2 × 28 (−0.01), 65 (2.12), 2 × 118 (2.72), 141 (1.44). At q = (3/4, 1/4, 1/4), which stands for 37.5% of the zone: 45 (1.34), 56 (1.37), 62 (0.88), 116 (2.60), 119 (2.58), 141 (1.77). At q = (1/2, 1/2, 0), which stands for 25.0% of the zone: 43 (0.02), 51 (2.53), 69 (1.76), 111 (2.38), 121 (2.70), 151 (1.36). At W, which stands for 12.5% of the zone: 2 × 50 (−0.15), 60 (2.00), 2 × 122 (2.73), 125 (1.92). Here q is in the reciprocal axes of the conventional cell.", "In DFT the crystal is stable at the wavevectors that were calculated, near the volume that zero-point motion gives it, and hasn't been tested elsewhere. It is stable throughout the zone in the learned potentials PET-OMAD, PET-MAD and PET-OMat, on structures that the potentials relaxed and DFT didn't. Left out are defects, melting and other changes of phase, and any anharmonicity beyond the modes' shift with strain."], "on_the_method": {"caveats": ["The wavevectors were chosen by the learned potentials PET-OMAD and PET-MAD, which give 46.5 and 39.1 × 10⁻⁶/K for the mean coefficient, on structures that the potentials relaxed and DFT didn't. In our tests such a set typically missed a denser one's mean coefficient by 1%, and one time in ten by 4%.", "The full quasi-harmonic approximation, which lets the crystal soften as it swells and here, as a simplification, takes each frequency as a straight line in the strain, gives 62.0 × 10⁻⁶/K, which differs by over 15%, and so isn't counted as a result. In our test on alkali halides it was, in PBEsol, 30 to 60% above measurement, and in r²SCAN 10 to 25%, while the first-order value was within 10% in both.", "For the upper half (127 cm⁻¹, 92% on Na) those are 2.27 and 27.9. In our test, a finer set of wavevectors typically moved such a parameter by under 0.1, but by up to 0.4, and a frequency by up to 6%."]}}, "run_times": {"this_calculation": ["PBEsol single point, 20 runs: from 1 s (2 atoms, 5×5×5 k-mesh) to 17 s (8 atoms, 45 k-points) on 4 vCPUs (Intel Xeon), summing to 2.1 min.", "PBEsol relaxation (2 atoms, 5×5×5 k-mesh, 4 steps): 2 s on 4 vCPUs (Intel Xeon).", "The learned potential PET-OMAD, relaxation, and quasi-harmonic phonons in supercells (2-atom unit cell): 31 s on 4 vCPUs (AMD EPYC).", "The learned potential PET-MAD, relaxation, and quasi-harmonic phonons in supercells (2-atom unit cell): 36 s on 4 vCPUs (AMD EPYC).", "The learned potential PET-OMat, relaxation, and quasi-harmonic phonons in supercells (2-atom unit cell): 32 s on 4 vCPUs (AMD EPYC).", "Together these used 15 vCPU-minutes."]}}